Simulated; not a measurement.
{"formula": "CaMg2Ag", "space_group": "P4/nmm", "property": "electric field gradients and quadrupole couplings", "method": {"name": "r²SCAN", "program": "dft", "known_error": "In our tests on 74 crystals, 83 quadrupole couplings of various elements lay typically 10% from the measured ones, and within 25% four times in five, though small ones can be far off."}, "notes": ["The gradients are for atoms at rest. Vzz is the tensor's principal value of largest size. A coupling is the size of eQVzz/h, for the isotope's tabulated quadrupole moment Q (Stone, IAEA, INDC(NDS)-0833, 2021). A site's number counts its element's sites in the structure's order."], "caution": "Some of these results are doubtful; see the notes after them.", "values": {"sites": {"Ca": {"Vzz_1e21_V_per_m2": 1.56, "asymmetry": 0.0, "isotope": "43Ca", "quadrupole_coupling_size_MHz": 1.54, "highest_NQR_line_MHz": 0.33}, "Mg1": {"Vzz_1e21_V_per_m2": -0.5, "asymmetry": 0.0, "Vzz_axis": "along c", "isotope": "25Mg", "quadrupole_coupling_size_MHz": 2.42, "highest_NQR_line_MHz": 0.726}, "Mg2": {"Vzz_1e21_V_per_m2": -0.93, "asymmetry": 0.0, "Vzz_axis": "along c (towards a neighbouring Ag)", "isotope": "25Mg", "quadrupole_coupling_size_MHz": 4.48, "highest_NQR_line_MHz": 1.34}, "Ag": {"Vzz_1e21_V_per_m2": -5.63, "asymmetry": 0.0}}}, "structure": {"origin_choice": 2, "cell": {"a": 4.232, "c": 11.217}, "sites": [["Ca", "2c", 0.25, 0.25, 0.2587], ["Mg", "2a", 0.75, 0.25, 0], ["Mg", "2c", 0.25, 0.25, 0.5711], ["Ag", "2c", 0.25, 0.25, 0.8283]], "relaxed_in": "r²SCAN", "starting_structure": "a calculated one from the Alexandria database"}, "ground_state": {"method": "r²SCAN", "program": "dft", "energy_above_hull_meV_per_atom": 54, "magnetic_order": "none"}, "notes_on_the_results": {"notes": ["At Ca and Ag, a coarser mesh of k-points may change the gradient by up to a quarter, or by 0.04 × 10²¹ V/m² where it is small.", "The remaining notes are on the crystal's structure and ground state.", "The crystal lies 54 meV per atom above another structure of this formula, one from OQMD in space group Cmcm."]}, "run_times": {"this_property": ["r²SCAN single point with electric field gradients (8 atoms, 1,960 k-points): 17 s on 16 vCPUs (Intel Xeon).", "r²SCAN single point with electric field gradients (8 atoms, 968 k-points): 17 s on 4 vCPUs (AMD EPYC).", "Together these used 5.7 vCPU-minutes."]}}